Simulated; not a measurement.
{"formula": "Bi2MnTe4", "space_group": "R-3m", "property": "shifts of the vibrations at Γ with pressure", "method": {"name": "harmonic modes at Γ, from force constants by displacements in r²SCAN+rVV10, in cells with 2% less and more volume, with the shape and atoms relaxed, in the same magnetic order", "program": "The DFT code, with our own scripts for the modes and their slopes", "known_error": "We haven't tested a magnet's slopes against measurement, but in 14 insulators without moments, half of 62 measured slopes, all under 10 cm⁻¹ per GPa, were met within 0.4."}, "notes": ["A Grüneisen parameter is −d ln ν/d ln V, and a slope is that times the frequency over the bulk modulus, both at zero pressure and 0 K.", "Under 50 cm⁻¹ neither a Grüneisen parameter nor a slope counts as a value, since a small error in the forces can change them much.", "In our tests, two codes' Grüneisen parameters differed by up to 0.15 for lines above 170 cm⁻¹, and mostly by up to 0.4 for those from 90 to 150, and none under 90 was compared. For a line near 90 cm⁻¹ that pressure softens fast, they were −5.9 and −4.4.", "Polar modes are taken at their transverse frequencies.", "The vibrations are calculated without spin–orbit coupling, which can shift them with such heavy atoms.", "The remaining notes are on the crystal's structure and ground state.", "Without spin–orbit coupling, the gap in r²SCAN+rVV10 of a compound of Pb, Bi or Po can be far wider than the real one, as it is in PbTe and Bi₂Te₃.", "With spin–orbit coupling a gap in r²SCAN+rVV10 is usually too narrow, so it needn't be nearer the real one than the gap without.", "r²SCAN+rVV10 can choose the wrong magnetic order, or give one to a crystal that really has none."], "values": {"highest_mode_slope_cm-1_per_GPa": 3.0, "highest_mode_gruneisen_parameter": 0.6, "least_gruneisen_parameter_of_modes_from_50_cm-1": 0.3, "modes": [{"frequency_cm-1": 29, "symmetry": "Eg", "allowed_in": "Raman", "gruneisen_parameter": null, "slope_cm-1_per_GPa": null, "kinetic_energy_and_motion": "Bi 66%, Te 34%"}, {"frequency_cm-1": 48, "symmetry": "A1g", "allowed_in": "Raman", "gruneisen_parameter": null, "slope_cm-1_per_GPa": null, "kinetic_energy_and_motion": "Bi 54%, Te 46%"}, {"frequency_cm-1": 55, "symmetry": "Eu", "allowed_in": "infrared", "gruneisen_parameter": 1.4, "slope_cm-1_per_GPa": 2.4, "kinetic_energy_and_motion": "Te 55%, Bi 36%; stretches Bi–Te"}, {"frequency_cm-1": 71, "symmetry": "Eg", "allowed_in": "Raman", "gruneisen_parameter": 2.7, "slope_cm-1_per_GPa": 6.1, "kinetic_energy_and_motion": "Te 83%, Bi 17%; stretches Bi–Te"}, {"frequency_cm-1": 86, "symmetry": "A2u", "allowed_in": "infrared", "gruneisen_parameter": 0.5, "slope_cm-1_per_GPa": 1.4, "kinetic_energy_and_motion": "Te 80%; stretches Bi–Te"}, {"frequency_cm-1": 95, "symmetry": "Eu", "allowed_in": "infrared", "gruneisen_parameter": 1.1, "slope_cm-1_per_GPa": 3.4, "kinetic_energy_and_motion": "Te 60%, Mn 23%, Bi 17%"}, {"frequency_cm-1": 110, "symmetry": "Eg", "allowed_in": "Raman", "gruneisen_parameter": 0.9, "slope_cm-1_per_GPa": 3.3, "kinetic_energy_and_motion": "Te 83%, Bi 17%; stretches Bi–Te"}, {"frequency_cm-1": 120, "symmetry": "A1g", "allowed_in": "Raman", "gruneisen_parameter": 0.8, "slope_cm-1_per_GPa": 3.0, "kinetic_energy_and_motion": "Te 100%"}, {"frequency_cm-1": 129, "symmetry": "Eu", "allowed_in": "infrared", "gruneisen_parameter": 1.3, "slope_cm-1_per_GPa": 5.6, "kinetic_energy_and_motion": "Mn 62%, Te 33%; stretches Mn–Te"}, {"frequency_cm-1": 137, "symmetry": "A2u", "allowed_in": "infrared", "gruneisen_parameter": 0.3, "slope_cm-1_per_GPa": 1.2, "kinetic_energy_and_motion": "Te 41%, Mn 38%, Bi 20%; stretches Bi–Te and Mn–Te"}, {"frequency_cm-1": 152, "symmetry": "A1g", "allowed_in": "Raman", "gruneisen_parameter": 0.5, "slope_cm-1_per_GPa": 2.7, "kinetic_energy_and_motion": "Te 54%, Bi 46%; stretches Bi–Te"}, {"frequency_cm-1": 157, "symmetry": "A2u", "allowed_in": "infrared", "gruneisen_parameter": 0.6, "slope_cm-1_per_GPa": 3.0, "kinetic_energy_and_motion": "Mn 50%, Te 27%, Bi 23%; stretches Mn–Te and Bi–Te"}], "bulk_modulus_GPa": 31, "percent_change_of_axes_for_1_percent_of_volume": {"a": 0.2, "c": 0.6}}, "structure": {"cell": {"a": 4.314, "c": 41.632}, "sites": [["Bi", "6c", 0, 0, 0.4218], ["Mn", "3a", 0, 0, 0], ["Te", "6c", 0, 0, 0.1301], ["Te", "6c", 0, 0, 0.2962]], "relaxed_in": "r²SCAN+rVV10", "starting_structure": "a measured one from the Crystallography Open Database"}, "ground_state": {"method": "r²SCAN+rVV10", "program": "dft", "energy_above_hull_meV_per_atom": 12, "magnetic_order": "antiferromagnetic"}, "notes_on_the_results": {"notes": ["A separate calculation of its harmonic spectrum, by frozen waves, found no imaginary mode at its own wavevectors."]}, "run_times": {"this_property": ["r²SCAN+rVV10 relaxation in a fixed cell, 7 runs (14 atoms, 100 k-points, spin-polarised): from 14 s (2 steps) to 21 s (4 steps) on 16 vCPUs (AMD EPYC), summing to 1.9 min.", "r²SCAN+rVV10 finite-difference Γ-point phonons with their ground state, 4 runs (14 atoms, spin-polarised): from 1.7 min (49 k-points) to 6.5 min (256 k-points) on 16 vCPUs (AMD EPYC), summing to 20 min.", "Together these used 5.9 vCPU-hours."]}}